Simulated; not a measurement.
{"formula": "TeF4", "space_group": "P2_12_12_1", "property": "lattice thermal conductivity", "of": {"temperature_K": 600}, "method": {"name": "the phonons' Boltzmann equation by relaxation times, with three-phonon and isotope scattering, and wave-like tunnelling between branches, on forces from r²SCAN+rVV10", "program": "The DFT code and phono3py 4.13, with our own scripts for the force constants", "known_error": "In our tests near 300 K, some in PBEsol, crystals that were too anharmonic for this method or had imaginary modes came out at 0.3 to 4 times the measured value."}, "notes": ["An element's sites are numbered in the order in which the structure lists them.", "Wavevectors q are in the reciprocal axes of the conventional cell.", "The values leave out spin–orbit coupling.", "The remaining notes are on the crystal's structure and ground state.", "The gap of a halide in r²SCAN+rVV10 is typically 25 to 35% too narrow, by our tests.", "With spin–orbit coupling a gap in r²SCAN+rVV10 is usually too narrow, so it needn't be nearer the real one than the gap without."], "caution": "Some of these results are doubtful; see the notes after them.", "values": {}, "structure": {"cell": {"a": 4.894, "b": 6.444, "c": 8.974}, "sites": [["Te", "4a", 0.1484, -0.0064, 0.3707], ["F", "4a", 0.1214, 0.678, 0.252], ["F", "4a", 0.0099, 0.1161, 0.9391], ["F", "4a", 0.1641, 0.974, 0.6913], ["F", "4a", 0.2113, 0.745, 0.926]], "relaxed_in": "r²SCAN+rVV10", "starting_structure": "a measured one from the Crystallography Open Database"}, "ground_state": {"method": "r²SCAN+rVV10", "program": "dft", "energy_above_hull_meV_per_atom": 0, "magnetic_order": "none"}, "notes_on_the_results": {"notes": ["The conductivity isn't settled, since the fitted force constants give imaginary phonons, among them one of 11i cm⁻¹ at q = (0, 0, 1/6) (in the Brillouin zone of P2_12_12_1), with 62% of its kinetic energy on Te and 38% on F (10% on F2), so the crystal may be unstable at 0 K in this method, though the error from the fit or the k-points can be as large in a soft mode.", "With the imaginary modes simply left out, phono3py gives 0.78 W/(m K) at 600 K, as a mean over directions, with principal values from 0.66 to 0.98. That is by relaxation times and tunnelling, and without four-phonon scattering. It may be far off, and counts as no value. In our test in DFT, five real crystals with modes of up to 110i cm⁻¹ came out at 0.3 to 1.9 times their measured conductivities.", "A separate calculation of its harmonic spectrum, by frozen waves, found no imaginary mode at its own wavevectors.", "The remaining notes are on the crystal's structure and ground state.", "Its volume ends 12% smaller and its cell's a ends 9% shorter than in the measured structure from which it began. The calculation leaves out thermal and zero-point expansion."]}, "run_times": {"this_property": ["Drawing of randomly displaced supercells: 2 s on 4 vCPUs (AMD EPYC).", "r²SCAN+rVV10 single point, 74 runs: from 6 s (60 atoms, 4 k-points) to 29 s (100 atoms, 6 k-points) on 16 vCPUs (AMD EPYC), summing to 15 min.", "r²SCAN DFPT permittivity and Born charges with their ground state (20 atoms, 36 k-points, further k-points of its own for the field's response): 47 s on 4 vCPUs (Intel Xeon 6975P-C).", "phono3py, harmonic phonons, after a fit of force constants to given forces (20 atoms, 315 q-points): 1.7 min on 16 vCPUs (AMD EPYC).", "phono3py, phonon Boltzmann transport by relaxation times with three-phonon scattering, after a fit of force constants to given forces (20 atoms, 315 q-points): 3.5 min on 16 vCPUs (AMD EPYC).", "Together these used 5.4 vCPU-hours."]}}